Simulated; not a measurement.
{"material": "TiSi₂ on BAs(110)", "family": "semiconductors under one contact", "design": {"semiconductor": "BAs", "face": "(110)", "contact": "TiSi2"}, "name": "TiSi₂ on BAs(110)", "semiconductor": "BAs", "semiconductor_face": "(110)", "contact": "TiSi2", "contact_structure": "C54", "contact_space_group": "Fddd", "spin": "none, so any magnetic order is left out", "terminating_element": null, "segregated_element": null, "method": "Periodic cells of alternating semiconductor and contact, each with two interfaces and its own orientation of the contact, which takes the strain. The learned potential PET-MAD chose each cell's endings and arrangement. Our DFT code then relaxed all but the semiconductor's middle in r²SCAN (PAW, 480 eV). A barrier joins r²SCAN's Fermi level to the bulk's HSE06 band edges through the electrostatic potential in that middle, with spin–orbit coupling in the valence edge. It and the interface energy are means of the cell's two interfaces. The interface energy is against the bulk semiconductor and the strained contact, whose strain energy is the learned potential's, at the chemical potentials given, which are in the middle of any range that is left free, and against the pure element for any added atoms. That with no reservoir has each cell at the potentials that favour it least, of those that the two crystals allow. A relaxation has settled once its forces are under 0.12 eV/Å and the next step promises under 0.03 eV, or once they are under 0.35 eV/Å and two steps have gained under 0.03 eV.", "check_against_measurements": {"summary": "The calculated electron barriers were compared with 84 published values, for cleanly laid metals and a few silicides on 16 semiconductors, and their difference between two semiconductors under one contact was 0.42 eV off (root mean square), or 0.38 eV without two partly finished cases. Diamond, SiC, GaN and ZnO were then set aside, as their barriers had been 0.6 to 1.2 eV off in separate checks of changing the contact, and on the other eleven it was 0.30 eV off, against 0.58 eV for predicting none, with barriers that were 0.16 eV too low on average, and nearly 0.4 eV on ZnS, ZnTe and CdTe. The difference between two contacts on one III–V crystal was worse than predicting none, and so was that between two nitrides or other such compounds on Si or Ge. On Ge, counting a later comparison, six of the seven contacts that were calculated under 0.35 eV measure 0.49 to 0.60. The ordered alloys, InAs, GaSb, AlSb, AlP, BP, BAs, BeTe, CdSe, the polar faces of CdS, compound contacts on any of these but Si and Ge, hole barriers, interface energies and the effect of changing the face are unchecked.", "properties": {"electron barrier": {"bar": "missed, with an error in a change of 0.42 eV, against a bar of 0.40 and 1.50 for predicting no change, once two partly finished cases are counted", "least_change_taken_as_resolved": "0.45 eV"}}, "failed": {"a barrier's change between two contacts on one III–V crystal": "an error in a change of 0.22 eV, against a bar of 0.40 and 0.17 for predicting no change", "a barrier's change between two nitrides or other such compounds on Si or Ge": "an error in a change of 0.36 eV, against a bar of 0.40 and 0.26 for predicting no change"}}, "notes": ["with one cell, the barrier is that of the arrangement found, and another search could give a different one", "arsenic's chemical potential is against its layers as r²SCAN relaxed them, which lie much further apart than in grey arsenic", "every interface is clean and at 0 K; the search lets the outer 3 to 4 Å of each crystal mix, which for a reactive metal can take up most or all of the contact, as that may be only 11 Å thick", "the search is short and can miss the lowest arrangement, and the barriers have no image lowering or band bending", "the k-mesh is shifted to leave out the zone's centre, so states at a band's very edge aren't sampled; a negative barrier means that the Fermi level lies in the band, and its size is rough", "VASP supplied the band edges' small steps from the k-mesh to the true extrema, and the spin–orbit shift"], "caution": "Some of these results are doubtful; see the notes after them.", "electron_barrier_eV": 1.33, "hole_barrier_eV": 0.43, "hse06_band_gap_eV": 1.76, "interface_energy_J_per_m2": 1.04, "interface_energy_with_no_reservoir_J_per_m2": 1.81, "values_are": "means over the cells", "cells_without_a_result": 0, "barrier_standard_error_eV": 0.17, "barrier_standard_error_is": "from the difference between a cell's two interfaces", "chemical_potentials_against_the_elements_eV": {"B": -0.1, "As": -0.1, "Ti": -0.79, "Si": -0.4}, "cells": [{"contact_face": "(111)", "contact_strains_percent": [1.1, -5.2], "area_angstrom2": 64.8, "formula": "As52B46Si36Ti25", "electron_barrier_eV": 1.33, "hole_barrier_eV": 0.43, "interface_energy_J_per_m2": 1.04, "rough_electron_barriers_at_the_semiconductors_upper_and_lower_faces_from_the_field_in_its_middle_eV": [1.5, 1.16], "k_mesh": [6, 2, 1], "largest_force_eV_per_angstrom": 0.068, "relaxation_settled": true, "thickest_mixed_layer_angstrom": 0.4, "contact_atoms": 61, "contact_atoms_over_3.6_angstrom_from_the_semiconductors": 35, "structure_from_the_learned_potential": {"lattice_angstrom": [[-3.384, 4.786, 0.0], [-10.154, -4.786, 0.0], [-2.587, 1.387, 34.4]], "species": ["Si", "Si", "Si", "Si", "Si", "Si", "Si", "Si", "Si", "Ti", "Ti", "Ti", "Ti", "Ti", "Ti", "B", "As", "As", "Ti", "As", "As", "As", "B", "As", "B", "As", "B", "As", "B", "B", "As", "B", "As", "B", "As", "As", "B", "B", "As", "B", "As", "B", "As", "B", "As", "B", "As", "B", "As", "B", "As", "B", "As", "B", "As", "B", "As", "B", "As", "B", "As", "B", "As", "B", "As", "B", "As", "B", "As", "B", "As", "B", "As", "B", "As", "B", "As", "B", "As", "B", "As", "B", "As", "B", "As", "B", "As", "B", "As", "B", "As", "B", "As", "B", "As", "As", "B", "As", "B", "As", "B", "As", "B", "B", "As", "B", "B", "As", "As", "As", "B", "As", "As", "As", "Ti", "Ti", "Ti", "Ti", "Ti", "Ti", "Si", "Si", "Si", "Si", "Si", "Si", "Si", "Si", "Si", "Si", "Si", "Si", "Ti", "Ti", "Ti", "Ti", "Ti", "Ti", "Si", "Si", "Si", "Si", "Si", "Si", "Si", "Si", "Si", "Si", "Si", "Si", "Ti", "Ti", "Ti", "Ti", "Ti", "Ti", "Si", "Si", "Si"], "cartesian_positions_angstrom": [[-7.124, -2.358, -13.67], [-11.599, -2.449, -13.669], [-6.07, 2.439, -13.623], [-10.605, -0.078, -13.484], [-6.163, -0.044, -13.435], [-1.551, -0.158, -13.353], [-9.33, -3.131, -12.699], [-3.898, 1.766, -12.582], [-8.416, 1.651, -12.512], [-12.727, -0.825, -12.182], [-4.008, -0.766, -12.14], [-8.395, -0.8, -12.144], [-1.158, 1.281, -11.205], [-6.227, 1.335, -11.159], [-10.696, 1.297, -11.158], [-8.572, 2.112, -10.534], [-10.469, -1.103, -10.457], [-6.493, -1.083, -10.343], [-3.502, 1.466, -10.2], [-2.669, -1.002, -10.072], [-3.614, 3.934, -9.963], [-8.457, 1.128, -8.645], [-10.228, -0.044, -8.561], [-8.448, -3.511, -8.554], [-6.767, -0.104, -8.503], [-5.115, 1.106, -8.393], [-3.279, -0.032, -8.335], [-1.69, 1.331, -8.34], [-10.15, -4.633, -8.275], [-8.461, 2.354, -6.865], [-10.134, -1.175, -6.803], [-8.454, -2.394, -6.798], [-6.772, -1.241, -6.789], [-5.062, 2.384, -6.737], [-3.38, -1.251, -6.739], [-3.397, 3.635, -6.696], [-11.853, -2.293, -6.696], [-10.146, 0.008, -5.096], [-1.699, 1.214, -5.06], [-6.759, -0.019, -5.096], [-8.461, -3.583, -5.089], [-3.385, -0.011, -5.068], [-8.453, 1.188, -5.115], [-0.012, 0.022, -5.036], [-5.072, 1.18, -5.064], [-5.077, -2.393, -3.384], [-10.154, -1.197, -3.384], [-5.077, 2.393, -3.384], [-6.769, -1.197, -3.384], [-1.692, 2.393, -3.384], [-3.384, -1.197, -3.384], [-8.461, -2.393, -3.384], [-3.384, 3.59, -3.384], [-3.384, 0.0, -1.692], [-8.461, 1.197, -1.692], [0.0, 0.0, -1.692], [-5.077, 1.197, -1.692], [-10.154, 0.0, -1.692], [-1.692, 1.197, -1.692], [-6.769, 0.0, -1.692], [-8.461, -3.59, -1.692], [-1.692, 2.393, 0.0], [-3.384, -1.197, 0.0], [-8.461, -2.393, 0.0], [-3.384, 3.59, 0.0], [-5.077, -2.393, 0.0], [-10.154, -1.197, 0.0], [-5.077, 2.393, 0.0], [-6.769, -1.197, 0.0], [-10.154, 0.0, 1.692], [-1.692, 1.197, 1.692], [-6.769, 0.0, 1.692], [-8.461, -3.59, 1.692], [-3.384, 0.0, 1.692], [-8.461, 1.197, 1.692], [0.0, 0.0, 1.692], [-5.077, 1.197, 1.692], [-5.077, -2.393, 3.384], [-10.154, -1.197, 3.384], [-5.077, 2.393, 3.384], [-6.769, -1.197, 3.384], [-1.692, 2.393, 3.384], [-3.384, -1.197, 3.384], [-8.461, -2.393, 3.384], [-3.384, 3.59, 3.384], [-3.396, -0.016, 5.086], [-8.453, 1.201, 5.106], [-0.008, 0.025, 5.038], [-5.082, 1.185, 5.075], [-10.139, 0.01, 5.069], [-1.706, 1.2, 5.05], [-6.772, -0.023, 5.112], [-8.456, -3.587, 5.086], [-11.844, -2.31, 6.672], [-3.406, 3.63, 6.695], [-10.134, -1.198, 6.734], [-5.075, 2.395, 6.752], [-3.391, -1.23, 6.788], [-8.469, -2.421, 6.811], [-6.78, -1.237, 6.829], [-8.476, 2.356, 6.854], [-1.732, 1.309, 8.322], [-3.356, 0.064, 8.385], [-10.197, -4.71, 8.369], [-5.099, 1.172, 8.408], [-10.166, -0.035, 8.415], [-6.787, -0.039, 8.516], [-8.441, -3.574, 8.562], [-8.481, 1.172, 8.602], [-3.701, 3.505, 9.887], [-1.889, 2.548, 9.977], [-10.35, -1.13, 10.176], [-2.873, -0.701, 10.255], [-6.506, -0.886, 10.447], [-9.914, 1.322, 10.975], [-5.228, 1.449, 11.0], [-10.781, -3.659, 11.041], [-8.62, -1.603, 12.008], [-4.265, -1.615, 11.996], [-2.798, 3.132, 12.078], [-7.558, 0.69, 12.195], [-2.979, 0.662, 12.362], [-11.988, 0.73, 12.462], [-5.23, 2.602, 13.226], [-6.39, -2.247, 13.289], [-10.785, -2.312, 13.316], [-5.335, 0.111, 13.47], [-9.819, 0.031, 13.476], [-0.778, 0.002, 13.494], [-7.568, 2.041, 14.422], [-8.66, -2.759, 14.503], [-3.033, 2.008, 14.489], [-7.528, -0.496, 14.783], [-12.016, -0.54, 14.807], [-3.016, -0.53, 14.783], [-5.278, 1.359, 15.684], [-9.765, 1.349, 15.695], [-10.893, -3.453, 15.698], [-5.234, -1.176, 16.058], [-9.735, -1.181, 16.072], [-4.104, 3.592, 16.054], [-7.489, 0.781, 17.01], [-8.6, -4.021, 16.997], [-2.976, 0.763, 16.994], [-6.424, 3.037, 17.236], [-7.542, -1.743, 17.236], [-12.06, -1.77, 17.219], [-5.297, 0.199, 18.167], [-9.797, 0.202, 18.155], [-0.758, 0.174, 18.143], [-5.263, -2.322, 18.558], [-9.759, -2.335, 18.522], [-4.125, 2.431, 18.54], [-3.0, -0.466, 19.454], [-7.522, -0.439, 19.462], [-12.011, -0.47, 19.405], [-6.337, 1.782, 19.813], [-7.492, -3.022, 19.737], [-1.834, 1.746, 19.693]]}, "structure_relaxed_in_r2scan": {"lattice_angstrom": [[-3.384, 4.786, 0.0], [-10.154, -4.786, 0.0], [-2.541, 1.284, 34.442]], "species": ["Si", "Si", "Si", "Si", "Si", "Si", "Si", "Si", "Si", "Ti", "Ti", "Ti", "Ti", "Ti", "Ti", "B", "As", "As", "Ti", "As", "As", "As", "B", "As", "B", "As", "B", "As", "B", "B", "As", "B", "As", "B", "As", "As", "B", "B", "As", "B", "As", "B", "As", "B", "As", "B", "As", "B", "As", "B", "As", "B", "As", "B", "As", "B", "As", "B", "As", "B", "As", "B", "As", "B", "As", "B", "As", "B", "As", "B", "As", "B", "As", "B", "As", "B", "As", "B", "As", "B", "As", "B", "As", "B", "As", "B", "As", "B", "As", "B", "As", "B", "As", "B", "As", "As", "B", "As", "B", "As", "B", "As", "B", "B", "As", "B", "B", "As", "As", "As", "B", "As", "As", "As", "Ti", "Ti", "Ti", "Ti", "Ti", "Ti", "Si", "Si", "Si", "Si", "Si", "Si", "Si", "Si", "Si", "Si", "Si", "Si", "Ti", "Ti", "Ti", "Ti", "Ti", "Ti", "Si", "Si", "Si", "Si", "Si", "Si", "Si", "Si", "Si", "Si", "Si", "Si", "Ti", "Ti", "Ti", "Ti", "Ti", "Ti", "Si", "Si", "Si"], "cartesian_positions_angstrom": [[-7.151, -2.305, -13.716], [-11.617, -2.411, -13.704], [-6.067, 2.492, -13.655], [-10.575, -0.004, -13.515], [-6.145, 0.014, -13.478], [-1.529, -0.111, -13.398], [-9.351, -3.087, -12.691], [-3.892, 1.78, -12.574], [-8.401, 1.665, -12.609], [-12.726, -0.802, -12.209], [-4.051, -0.76, -12.146], [-8.403, -0.793, -12.14], [-1.206, 1.264, -11.226], [-6.222, 1.321, -11.176], [-10.662, 1.301, -11.185], [-8.548, 2.071, -10.613], [-10.531, -1.116, -10.461], [-6.494, -1.098, -10.357], [-3.545, 1.46, -10.176], [-2.688, -0.983, -10.085], [-3.634, 3.939, -9.976], [-8.451, 1.102, -8.657], [-10.244, -0.063, -8.562], [-8.45, -3.514, -8.548], [-6.76, -0.131, -8.498], [-5.134, 1.09, -8.369], [-3.28, -0.027, -8.329], [-1.688, 1.324, -8.34], [-10.154, -4.637, -8.274], [-8.461, 2.341, -6.86], [-10.13, -1.18, -6.796], [-8.457, -2.413, -6.786], [-6.776, -1.256, -6.782], [-5.065, 2.38, -6.73], [-3.384, -1.249, -6.729], [-3.398, 3.633, -6.698], [-11.854, -2.298, -6.696], [-10.146, 0.003, -5.092], [-1.698, 1.213, -5.062], [-6.758, -0.023, -5.096], [-8.461, -3.587, -5.082], [-3.386, -0.009, -5.064], [-8.454, 1.181, -5.11], [-0.01, 0.018, -5.035], [-5.075, 1.179, -5.058], [-5.077, -2.393, -3.384], [-10.154, -1.197, -3.384], [-5.077, 2.393, -3.384], [-6.769, -1.197, -3.384], [-1.692, 2.393, -3.384], [-3.384, -1.197, -3.384], [-8.461, -2.393, -3.384], [-3.384, 3.59, -3.384], [-3.384, 0.0, -1.692], [-8.461, 1.197, -1.692], [0.0, 0.0, -1.692], [-5.077, 1.197, -1.692], [-10.154, 0.0, -1.692], [-1.692, 1.197, -1.692], [-6.769, 0.0, -1.692], [-8.461, -3.59, -1.692], [-1.692, 2.393, 0.0], [-3.384, -1.197, 0.0], [-8.461, -2.393, 0.0], [-3.384, 3.59, 0.0], [-5.077, -2.393, 0.0], [-10.154, -1.197, 0.0], [-5.077, 2.393, 0.0], [-6.769, -1.197, 0.0], [-10.154, 0.0, 1.692], [-1.692, 1.197, 1.692], [-6.769, 0.0, 1.692], [-8.461, -3.59, 1.692], [-3.384, 0.0, 1.692], [-8.461, 1.197, 1.692], [0.0, 0.0, 1.692], [-5.077, 1.197, 1.692], [-5.077, -2.393, 3.384], [-10.154, -1.197, 3.384], [-5.077, 2.393, 3.384], [-6.769, -1.197, 3.384], [-1.692, 2.393, 3.384], [-3.384, -1.197, 3.384], [-8.461, -2.393, 3.384], [-3.384, 3.59, 3.384], [-3.405, -0.013, 5.083], [-8.463, 1.2, 5.103], [-0.016, 0.028, 5.033], [-5.094, 1.186, 5.076], [-10.15, 0.011, 5.063], [-1.72, 1.2, 5.045], [-6.78, -0.02, 5.107], [-8.465, -3.589, 5.08], [-11.867, -2.31, 6.656], [-3.428, 3.631, 6.689], [-10.157, -1.202, 6.723], [-5.091, 2.397, 6.748], [-3.409, -1.225, 6.782], [-8.49, -2.416, 6.789], [-6.801, -1.235, 6.818], [-8.495, 2.355, 6.844], [-1.748, 1.313, 8.31], [-3.374, 0.076, 8.384], [-10.215, -4.71, 8.344], [-5.125, 1.178, 8.418], [-10.207, -0.035, 8.393], [-6.8, -0.023, 8.5], [-8.48, -3.573, 8.538], [-8.516, 1.169, 8.598], [-3.689, 3.562, 9.918], [-1.886, 2.518, 9.962], [-10.348, -1.087, 10.216], [-2.912, -0.738, 10.238], [-6.449, -0.866, 10.446], [-9.889, 1.389, 11.022], [-5.196, 1.536, 11.001], [-10.656, -3.578, 11.023], [-8.578, -1.534, 12.052], [-4.23, -1.572, 12.048], [-2.66, 3.21, 12.054], [-7.508, 0.721, 12.14], [-2.91, 0.7, 12.33], [-11.954, 0.804, 12.546], [-5.194, 2.631, 13.244], [-6.36, -2.244, 13.348], [-10.737, -2.294, 13.375], [-5.275, 0.16, 13.507], [-9.755, 0.068, 13.533], [-0.725, 0.041, 13.491], [-7.516, 2.042, 14.456], [-8.6, -2.758, 14.598], [-2.965, 2.014, 14.519], [-7.486, -0.483, 14.789], [-11.976, -0.532, 14.825], [-2.967, -0.508, 14.778], [-5.223, 1.372, 15.703], [-9.716, 1.35, 15.732], [-10.856, -3.451, 15.726], [-5.197, -1.167, 16.051], [-9.717, -1.173, 16.073], [-4.08, 3.604, 16.048], [-7.45, 0.762, 17.009], [-8.576, -4.039, 17.016], [-2.951, 0.743, 17.005], [-6.367, 3.03, 17.256], [-7.486, -1.749, 17.259], [-12.018, -1.775, 17.251], [-5.242, 0.155, 18.208], [-9.735, 0.162, 18.186], [-0.716, 0.136, 18.179], [-5.219, -2.361, 18.57], [-9.729, -2.364, 18.54], [-4.092, 2.393, 18.562], [-2.958, -0.518, 19.484], [-7.483, -0.482, 19.484], [-11.976, -0.505, 19.446], [-6.316, 1.737, 19.814], [-7.461, -3.052, 19.685], [-1.801, 1.708, 19.714]]}}], "notes_on_the_results": {"notes": ["in cell 1 the two interfaces together are rich in the semiconductor's anions, as the search could choose among a face's endings and add atoms; a real contact with fewer to draw on could have another barrier", "the search could add or remove atoms at the chemical potentials given, as if from a reservoir, and the interface energy includes what that gained; had the two crystals been their only source, with pure elements left over, the same cells would give 1.81 J/m², or less if those elements reacted in turn"]}, "run_times": ["structure search with the learned potential PET-MAD (159 atoms): 622 s on 16 vCPUs (Intel Xeon).", "r²SCAN relaxation in our DFT code (159 atoms): 198 s on 16 vCPUs (AMD EPYC).", "r²SCAN single point in our DFT code (159 atoms): 456 s on 16 vCPUs (AMD EPYC)."]}